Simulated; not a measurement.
{"material": "amorphous Sn₇₁Ga₁₆Mg₁₃ oxide", "nominal_atomic_percent": {"Ga": 5.73, "Mg": 4.66, "O": 64.16, "Sn": 25.45}, "how_its_cells_were_made": "The learned potential PET-MAD-S 1.6 cooled 6 melts of about 102 atoms (starting temperature 3100 to 3600 K) at 67 to 79 K/ps, with its pressure corrected to DFT's, to 45% of their starting temperature, and then to 300 K in a few ps. VASP, in r²SCAN+rVV10 without spin, then relaxed each glass's atoms and volume at 0 K. Springs kept the hot anions from pairing. So fast a quench leaves more disorder than a real glass has, and the composition may really crystallise or unmix.", "cell": "Number 5 of 6. One cell's values scatter about the glass's.", "atoms_in_the_cell": {"Ga": 6, "Mg": 4, "O": 65, "Sn": 26}, "structure": {"method": "A learned potential's quench, last relaxed in r²SCAN+rVV10 by our DFT code.", "cubic_cell_side_angstrom": 10.771, "positions_angstrom": {"Ga": [[8.32, 5.99, 6.63], [0.44, 10.46, 1.28], [8.52, 0.13, 3.76], [10.7, 2.16, 8.96], [9.05, 10.59, 9.43], [3.38, 6.85, 9.05]], "Mg": [[3.95, 8.84, 3.92], [7.2, 8.4, 3.69], [6.1, 2.38, 5.16], [0.63, 5.08, 3.32]], "O": [[8.66, 1.9, 9.37], [3.6, 6.79, 0.06], [4.27, 2.04, 4.32], [0.12, 0.29, 8.75], [0.5, 8.62, 1.78], [7.25, 10.3, 9.89], [5.25, 3.54, 9.07], [7.09, 6.78, 0.25], [8.36, 7.11, 8.07], [5.42, 6.86, 8.83], [1.39, 3.11, 8.24], [0.1, 5.31, 8.49], [4.65, 10.58, 1.85], [9.24, 2.22, 2.79], [3.56, 7.89, 2.28], [9.2, 8.72, 9.83], [7.48, 9.96, 2.43], [9.88, 2.81, 7.38], [8.68, 9.2, 4.76], [10.55, 3.69, 4.68], [5.19, 4.13, 5.8], [1.95, 3.55, 3.11], [6.41, 8.96, 7.64], [10.22, 10.54, 2.95], [3.31, 8.58, 8.34], [3.93, 5.05, 3.66], [10.14, 5.95, 6.19], [6.07, 6.94, 3.0], [3.39, 5.27, 8.09], [9.95, 6.13, 10.7], [7.88, 3.08, 5.59], [4.23, 2.65, 1.59], [6.42, 1.51, 7.15], [2.57, 3.98, 10.55], [0.4, 8.29, 7.49], [8.73, 7.55, 2.6], [4.59, 10.46, 6.68], [5.58, 8.78, 0.11], [3.18, 1.12, 9.45], [5.01, 5.07, 1.16], [5.72, 8.93, 4.98], [1.41, 7.02, 9.83], [3.56, 2.53, 6.81], [1.53, 5.7, 1.49], [6.63, 3.85, 3.32], [1.73, 2.08, 5.19], [2.98, 10.52, 4.1], [3.13, 7.82, 5.55], [8.71, 10.47, 7.41], [9.59, 4.91, 2.57], [7.77, 5.74, 4.87], [1.49, 1.1, 2.13], [10.65, 3.14, 10.63], [1.89, 5.11, 5.78], [0.65, 6.89, 3.94], [6.98, 1.69, 1.01], [7.01, 0.69, 4.65], [1.8, 9.69, 10.77], [7.87, 4.11, 0.7], [7.45, 4.66, 7.73], [9.79, 0.49, 0.38], [1.77, 10.62, 6.96], [5.58, 6.55, 6.25], [0.59, 9.12, 5.1], [9.94, 0.89, 5.19]], "Sn": [[0.35, 4.22, 6.73], [5.42, 5.09, 7.76], [3.19, 3.69, 5.05], [10.22, 7.24, 8.93], [3.15, 4.42, 1.73], [3.47, 1.09, 2.66], [4.7, 8.36, 6.73], [0.82, 4.95, 10.35], [2.22, 10.28, 8.9], [10.51, 10.25, 6.53], [7.04, 8.18, 9.41], [3.18, 0.76, 5.84], [0.33, 1.79, 3.79], [8.62, 3.95, 4.03], [5.21, 7.14, 1.19], [1.21, 7.27, 5.81], [10.23, 8.5, 3.52], [2.05, 7.76, 0.94], [6.8, 10.45, 6.36], [7.91, 2.69, 7.59], [6.1, 3.44, 1.38], [8.59, 6.07, 1.31], [5.75, 5.56, 4.44], [8.96, 2.32, 0.69], [3.34, 3.0, 8.81], [6.37, 10.49, 0.91]]}}, "density": {"method": "The volume that VASP's r²SCAN+rVV10 gave after the learned potential's quench.", "known_error": "It was 4% from the measured density (root mean square) in 45 oxide glasses and dense films.", "g_per_cm3": 6.17}, "thermal_conductivity": {"method": "Calculated by the harmonic theory of Allen and Feldman, in r²SCAN+rVV10 without spin, by our plane-wave PAW DFT code. That relaxed the cell's atoms again at its volume, to 0.003 eV/Å, and found its force constants by perturbation theory, at 500 eV and Γ. They were interpolated to 4×4×4 wavevectors, with the long-ranged forces of the Born charges. A mode's diffusivity sums its couplings to the others by the heat flux, and we gave that sum's delta function a Gaussian's standard deviation of 1.1 meV, which is four spacings of the lower half of the modes. The modes have Bose–Einstein statistics, and the structure is frozen at every temperature. Anharmonicity, the long free paths of sound waves, any electrons' heat and a film's interfaces are left out.", "known_error": "It usually reads low, and it failed its check on films. For about 55 bulk oxide glasses at room temperature, it gave a median 0.8 of the measured value, and 0.65 to 1.1 for eight in ten. About a quarter of those were measured as diffusivities, which we multiplied by our own heat capacities. For 19 oxide and nitride films the median was 0.8 too, but that range was 0.5 to 1.6, and it predicted the changes between one laboratory's films no better than assuming none. In–Zn and In–Ga–Zn oxides read 0.45 to 0.75, and no oxide of Hf or Zr could be checked. Other temperatures are nearly unchecked, and the cold values can be much lower still, as Si₃N₄'s was at 100 K.", "at_300_k_w_per_m_k": 0.843, "along_x_y_and_z_at_300_k_w_per_m_k": [0.89, 0.829, 0.81], "by_temperature_w_per_m_k": {"100 K": 0.432, "150 K": 0.593, "200 K": 0.706, "250 K": 0.787, "300 K": 0.843, "400 K": 0.912, "500 K": 0.95, "600 K": 0.973}}, "dielectric_response": {"method": "Perturbation theory in r²SCAN+rVV10 by our DFT code, on a shifted 2×2×2 mesh, with the ions' part from the harmonic modes at Γ. One soft mode can dominate that part in a cell.", "known_error": "These weren't themselves checked against measurements. In 356 oxide cells both constants were a median 2% above those of a method in VASP, whose static constant erred by about 25% against measured oxides. That one was 1.6 to 1.8 times too high for five of nine films with much La or Zr, and only 0.4 to 0.6 of the four highest measured constants, those of Nb₂O₅, SrTa₂O₆, LaLuO₃ and a bismuth borate.", "electronic_dielectric_constant": 4.12, "static_dielectric_constant": 14.9, "mean_born_charges_e": {"Ga": 3.08, "Mg": 2.1, "O": -2.06, "Sn": 4.11}}, "run_times": ["r²SCAN+rVV10 relaxation, perturbation theory with a field and Allen–Feldman sums in our DFT code (101 atoms): 762 s on 16 vCPUs (AMD EPYC)."]}